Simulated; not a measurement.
{"material": "amorphous Hf₃₅Mg₃₀Al₂₆Ti₉ oxide", "family": "amorphous high-κ oxides", "design": {"base": "Hf", "second": "Mg", "second_percent": 30, "third": "Al", "third_percent": 26, "fourth": "Ti", "fourth_percent": 9, "nitrogen": 0}, "nominal_atomic_percent": {"Al": 10.12, "Hf": 13.62, "Mg": 11.67, "O": 61.09, "Ti": 3.5}, "method": "One cell of this glass, which learned potentials quenched from the melt and DFT then relaxed. One cell's values scatter about the glass's. Springs kept the hot anions from pairing. So fast a quench leaves more disorder than a real glass has, and the composition may really crystallise or unmix. VASP then calculated the cells in r²SCAN+rVV10 at one k-point, without spin. A cell counts as relaxed if no force is over 0.15 eV/Å. A learned potential proposes how the ions follow a strain or a field, and directions in which it slides are pinned. That can leave one cell's modulus a fifth too high. The moduli are Voigt's averages, an upper bound. Neighbours are counted within 1.32 times the cation's usual distance to its three nearest anions, and their means are over the cations. The mean bond length averages each kind of bond's median. The formation energy is from the elements' crystals and molecules, whose runs had their own cutoff and k-meshes, with no correction. The electrons' responses are plain r²SCAN's. The spectrum is of independent electrons on a finer mesh, with the empty bands raised by HSE06's shift. Tauc's line is fitted where α is 30,000 to 200,000 per cm, and no gap is given where it ends well below the cells' lowest transitions. The index is at 633 nm, from ε∞ in a finite field, with that spectrum's dispersion.", "check_against_measurements": {"summary": "Against measurements on dense films and bulk glasses of oxides and oxynitrides, this method's mean error, and its root-mean-square error in a change, were: density 1% low and 5% (45 cases); Young's modulus 18% low and 21% (29 cases); index 1% high and 3% (34 cases); dielectric constant κ 3% low and 37% (76 cases); Tauc gap 13% low and 23% (31 cases, and 1 with no value). Over amorphous materials of all sorts, they were 1% high and 2% for 50 bond lengths, and 1% high and 13% for 53 coordination numbers. No formation energy or thermal conductivity was compared.", "properties": {"density": {"bar": "met", "least_change_taken_as_resolved": "12%"}, "Young's modulus": {"bar": "missed, with an error in a change of 21% (23% among films), against a bar of 11% and 64% for predicting no change", "least_change_taken_as_resolved": "26%"}, "refractive index": {"bar": "missed, with an error in a change of 4.1% among films, against a bar of 3.5% and 19% for predicting no change", "least_change_taken_as_resolved": "7%"}, "dielectric constant κ": {"bar": "missed, with an error in a change of 37% (45% among films), against a bar of 15% and 90% for predicting no change", "least_change_taken_as_resolved": "57%"}, "Tauc gap": {"bar": "missed, with an error in a change of 23%, against a bar of 9% and 39% for predicting no change", "least_change_taken_as_resolved": "26%"}, "mean bond length": {"bar": "missed, with an error in a change of 2.7% among films, against a bar of 2% and 22% for predicting no change", "least_change_taken_as_resolved": "4%"}, "mean coordination number": {"bar": "missed, with an error in a change of 13% (15% among films), against a bar of 10% and 69% for predicting no change", "least_change_taken_as_resolved": "17%"}}}, "atoms_in_the_cell": {"Al": 10, "Hf": 13, "Mg": 11, "O": 60, "Ti": 4}, "density_g_per_cm3": 5.649, "youngs_modulus_gpa": 139.447, "mean_coordination": 5.263, "mean_bond_length_angstrom": 1.993, "formation_energy_ev_per_atom": -3.362, "static_dielectric_constant": 12.366, "refractive_index": 1.892, "tauc_gap_ev": 4.302, "bulk_modulus_gpa": 123.202, "shear_modulus_gpa": 53.169, "electronic_dielectric_constant": 3.482, "hse06_gap_between_levels_at_gamma_ev": 4.449, "failures": [], "structure_from_the_learned_potential": {"cubic_cell_side_angstrom": 10.571, "positions_angstrom": {"Al": [[9.056, 7.704, 8.016], [1.478, 8.884, 8.888], [3.19, 6.855, 0.478], [9.888, 10.335, 1.822], [4.023, 7.907, 6.929], [10.042, 5.468, 5.61], [8.568, 2.572, 9.984], [7.939, 10.418, 9.877], [4.363, 4.987, 9.299], [6.74, 9.096, 7.336]], "Hf": [[0.124, 2.827, 2.838], [7.798, 4.678, 8.174], [1.629, 6.098, 7.592], [10.57, 1.105, 7.548], [3.719, 3.488, 1.614], [0.827, 4.29, 10.332], [8.059, 3.049, 5.083], [9.331, 5.861, 2.541], [5.178, 10.447, 1.165], [5.186, 1.743, 6.352], [1.424, 0.937, 0.138], [7.599, 8.556, 2.172], [5.568, 10.174, 4.393]], "Mg": [[9.346, 0.246, 4.847], [2.657, 2.682, 8.194], [1.965, 0.225, 5.074], [3.341, 8.26, 3.974], [6.27, 7.567, 9.64], [7.595, 7.166, 4.97], [0.13, 7.713, 0.268], [5.573, 2.185, 9.612], [0.351, 8.136, 3.94], [2.432, 9.292, 1.841], [5.969, 5.342, 3.322]], "O": [[3.244, 7.414, 2.145], [3.219, 0.22, 0.629], [0.743, 6.017, 9.425], [4.168, 4.958, 2.838], [8.548, 9.888, 0.836], [0.629, 6.737, 2.313], [4.607, 6.486, 10.133], [4.381, 1.911, 8.134], [4.593, 3.661, 10.421], [2.735, 4.588, 8.644], [8.933, 1.794, 3.545], [0.242, 10.328, 6.154], [6.72, 0.08, 2.503], [7.062, 3.734, 3.325], [4.307, 9.705, 2.872], [6.388, 3.442, 6.312], [4.438, 8.682, 5.443], [9.082, 1.764, 6.296], [1.782, 4.125, 3.494], [7.407, 6.528, 2.899], [2.201, 8.093, 10.327], [5.676, 5.073, 8.107], [9.7, 4.211, 4.131], [2.339, 8.081, 7.576], [5.992, 5.922, 5.216], [10.347, 8.464, 8.982], [0.705, 9.687, 0.972], [10.398, 1.393, 1.41], [9.446, 3.986, 9.388], [6.53, 1.522, 4.573], [2.46, 5.22, 0.829], [9.146, 1.038, 9.251], [1.431, 0.061, 8.831], [1.552, 2.13, 6.705], [1.777, 9.414, 3.723], [9.0, 7.318, 1.198], [9.563, 6.741, 4.434], [7.952, 6.507, 8.877], [1.071, 2.482, 9.348], [5.362, 8.209, 7.981], [8.62, 4.674, 6.346], [7.875, 2.386, 1.012], [7.705, 9.086, 8.823], [1.905, 2.703, 1.224], [3.897, 0.792, 5.21], [7.167, 3.001, 9.026], [5.127, 2.005, 1.899], [6.071, 8.593, 0.847], [1.224, 1.863, 4.218], [1.069, 4.699, 6.111], [10.3, 6.631, 7.013], [10.205, 4.324, 1.436], [6.295, 0.491, 10.142], [8.028, 8.139, 6.581], [6.914, 8.745, 4.111], [3.66, 6.158, 6.753], [6.218, 10.554, 6.547], [3.786, 3.542, 5.758], [2.104, 6.763, 4.496], [9.47, 9.495, 3.306]], "Ti": [[2.003, 3.303, 5.264], [2.247, 5.921, 2.97], [7.02, 2.038, 2.535], [5.039, 4.945, 6.323]]}}, "structure_relaxed_by_dft": {"cubic_cell_side_angstrom": 10.563, "positions_angstrom": {"Al": [[9.058, 7.69, 8.005], [1.48, 8.873, 8.887], [3.189, 6.844, 0.482], [9.874, 10.323, 1.824], [4.02, 7.895, 6.929], [10.048, 5.46, 5.599], [8.558, 2.571, 9.978], [7.929, 10.406, 9.872], [4.354, 4.973, 9.296], [6.737, 9.087, 7.33]], "Hf": [[0.118, 2.83, 2.821], [7.791, 4.664, 8.157], [1.632, 6.09, 7.573], [0.002, 1.103, 7.547], [3.69, 3.483, 1.641], [0.823, 4.282, 10.312], [8.066, 3.054, 5.083], [9.325, 5.86, 2.538], [5.167, 10.448, 1.163], [5.188, 1.751, 6.339], [1.407, 0.934, 0.137], [7.583, 8.55, 2.173], [5.565, 10.173, 4.387]], "Mg": [[9.339, 0.248, 4.847], [2.659, 2.676, 8.183], [1.964, 0.223, 5.062], [3.335, 8.264, 3.972], [6.268, 7.562, 9.636], [7.604, 7.164, 4.968], [0.126, 7.699, 0.268], [5.56, 2.187, 9.617], [0.348, 8.136, 3.949], [2.432, 9.293, 1.834], [5.972, 5.338, 3.326]], "O": [[3.244, 7.404, 2.151], [3.214, 0.237, 0.618], [0.755, 6.02, 9.417], [4.175, 4.957, 2.842], [8.532, 9.882, 0.839], [0.629, 6.735, 2.31], [4.607, 6.47, 10.131], [4.388, 1.919, 8.124], [4.554, 3.647, 10.426], [2.725, 4.581, 8.639], [8.928, 1.792, 3.548], [0.243, 10.319, 6.145], [6.708, 0.083, 2.507], [7.065, 3.736, 3.335], [4.299, 9.694, 2.862], [6.402, 3.447, 6.321], [4.426, 8.681, 5.445], [9.076, 1.77, 6.301], [1.813, 4.111, 3.473], [7.407, 6.52, 2.901], [2.204, 8.093, 10.332], [5.667, 5.054, 8.108], [9.71, 4.213, 4.122], [2.341, 8.069, 7.578], [6.002, 5.921, 5.223], [10.34, 8.455, 8.974], [0.697, 9.678, 0.97], [10.373, 1.389, 1.409], [9.447, 3.975, 9.366], [6.529, 1.528, 4.575], [2.452, 5.217, 0.845], [9.139, 1.036, 9.249], [1.427, 0.056, 8.819], [1.554, 2.128, 6.693], [1.769, 9.41, 3.71], [8.989, 7.321, 1.196], [9.561, 6.735, 4.43], [7.951, 6.487, 8.863], [1.063, 2.474, 9.324], [5.364, 8.194, 7.972], [8.619, 4.68, 6.329], [7.864, 2.389, 1.014], [7.692, 9.07, 8.823], [1.874, 2.706, 1.209], [3.891, 0.807, 5.188], [7.152, 3.0, 9.03], [5.114, 2.006, 1.908], [6.056, 8.587, 0.847], [1.22, 1.86, 4.206], [1.076, 4.687, 6.089], [10.302, 6.626, 6.999], [10.184, 4.325, 1.425], [6.29, 0.492, 10.137], [8.035, 8.144, 6.574], [6.903, 8.734, 4.113], [3.662, 6.145, 6.749], [6.206, 10.542, 6.534], [3.798, 3.531, 5.749], [2.086, 6.77, 4.502], [9.454, 9.488, 3.308]], "Ti": [[2.012, 3.283, 5.246], [2.248, 5.926, 2.973], [7.011, 2.04, 2.539], [5.044, 4.938, 6.317]]}}, "run_times": ["melt and quench on the learned potential PET-MAD-S 1.6 (with VASP's single points, to correct its pressure), 6 runs (98 to 100 atoms): 3,566 to 4,137 s each on 4 vCPUs (Intel Xeon).", "r²SCAN+rVV10 relaxation in VASP, 6 runs (98 to 100 atoms): 395 to 705 s each on 16 vCPUs (AMD EPYC, Intel Xeon).", "r²SCAN response to a field in VASP, 4 runs (98 to 100 atoms): 922 to 1,753 s each on 16 vCPUs (AMD EPYC, Intel Xeon).", "r²SCAN+rVV10 force constants in VASP, 4 runs (98 to 100 atoms): 589 to 823 s each on 16 vCPUs (AMD EPYC).", "r²SCAN+rVV10 elastic constants in VASP, 6 runs (98 to 100 atoms): 779 to 1,487 s each on 16 vCPUs (AMD EPYC, Intel Xeon).", "HSE06 levels in VASP, 4 runs (98 to 100 atoms): 120 to 173 s each on 16 vCPUs (AMD EPYC, Intel Xeon).", "r²SCAN optical spectrum in VASP, 4 runs (98 to 100 atoms): 463 to 935 s each on 16 vCPUs (AMD EPYC, Intel Xeon)."]}